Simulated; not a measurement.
{"formula": "TaVIr2", "space_group": "P4/mmm", "property": "electric field gradients and quadrupole couplings", "method": {"name": "r²SCAN", "program": "dft", "known_error": "These runs use the DFT code's usual PAW data, as the ground state did."}, "notes": ["The gradients are for atoms at rest. Vzz is the tensor's principal value of largest size. A coupling is the size of eQVzz/h, for the isotope's tabulated quadrupole moment Q (Stone, IAEA, INDC(NDS)-0833, 2021).", "Spin–orbit coupling is left out, which can move the gradients at and beside Ta and Ir. In our tests it moved some heavy elements' by next to nothing, and Bi's in Bi₂Se₃ by over half.", "The remaining notes are on the crystal's structure and ground state.", "r²SCAN can give a metal moments that are too large, or that the real one lacks, and can choose the wrong order."], "caution": "Some of these results are doubtful; see the notes after them.", "values": {"sites": {"Ta": {"Vzz_1e21_V_per_m2": -1.41, "asymmetry": 0.02, "isotope": "181Ta", "quadrupole_coupling_size_MHz": 108, "highest_NQR_line_MHz": 23.1}, "V": {"Vzz_1e21_V_per_m2": 2.17, "asymmetry": 0.45, "isotope": "51V", "quadrupole_coupling_size_MHz": 2.73, "highest_NQR_line_MHz": 0.572}, "Ir": {"Vzz_1e21_V_per_m2": 4.08, "asymmetry": 0.01, "Vzz_axis": "along c", "isotope": "191Ir", "quadrupole_coupling_size_MHz": 80.5, "highest_NQR_line_MHz": 40.3}}}, "structure": {"cell": {"a": 2.828, "c": 7.383}, "sites": [["Ta", "1a", 0, 0, 0], ["V", "1b", 0, 0, 0.5], ["Ir", "2h", 0.5, 0.5, 0.271]], "relaxed_in": "r²SCAN", "starting_structure": "a calculated one from the Alexandria database"}, "ground_state": {"method": "r²SCAN", "program": "dft", "energy_above_hull_meV_per_atom": 36, "magnetic_order": "antiferromagnetic"}, "notes_on_the_results": {"notes": ["At Ir, a coarser mesh of k-points changes the gradient by 12%.", "By Löwdin's projections in the DFT code, Ir's d orbitals hold 7.93 electrons, and dxy + dx²−y² − (dxz + dyz)/2 − dz² is −0.02, with z along the axis of Vzz. These counts move charge from anions to cations, so they compare only between sites with like neighbours, and to about 0.03 electron. A positive imbalance makes Vzz more positive, but uneven p orbitals, which aren't counted, often outweigh it.", "The gradient at Ir is less sure than the known error says.", "At Ta and V, a coarser mesh of k-points may change the gradient by up to a quarter, or by 0.04 × 10²¹ V/m² where it is small.", "The gradients are those of the magnetic state, whose order, uneven filling of the orbitals or slight distortion can give a site a gradient or an asymmetry that the structure's symmetry forbids. Where it makes a site's atoms differ, the largest is given. Vzz runs from +1.71 to +4.08 at Ir. An NQR line leaves out the hyperfine field of that order, which would split it.", "The remaining notes are on the crystal's structure and ground state.", "In its magnetic order, a distortion shifts atoms by up to 0.04 Å, which is averaged out in the structure that is given."]}, "run_times": {"this_property": ["r²SCAN single point with electric field gradients (16 atoms, 768 k-points, spin-polarised): 1.9 min on 16 vCPUs (Intel Xeon).", "r²SCAN single point with electric field gradients on a coarser k-mesh as a check (16 atoms, 390 k-points, spin-polarised): 94 s on 16 vCPUs (Intel Xeon).", "r²SCAN single point (16 atoms, 864 k-points, spin-polarised): 2.1 min on 16 vCPUs (AMD EPYC).", "Together these used 89 vCPU-minutes."]}}